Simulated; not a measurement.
{"formula": "SrPdIn2", "space_group": "Cmcm", "property": "vacancy", "of": {"defect": "In vacancy", "charge": 0}, "method": {"name": "r²SCAN supercell, relaxed in a fixed cell", "program": "dft", "known_error": "In 25 pure metals the vacancy's energy was 0.3 eV from the measured one on average and up to 1.1 eV off; no alloy or metallic compound was checked, and of magnetic compounds only two oxides, whose O vacancies were 0.3 and 0.9 eV too high."}, "notes": ["It is in a supercell of 48 atoms that repeats every 11.0 Å.", "In the compound the chemical potential of In is at most its element's, and wherever it is lower, the vacancy costs less by as much."], "caution": "Some of these results are doubtful; see the notes after them.", "values": {"formation_energy_with_its_atom_put_in_its_element_eV": 1.52, "the_same_with_no_atom_moved_eV": 1.68, "element_as": "tetragonal In (space group I4/mmm)", "change_of_net_moment_muB": 0.0}, "structure": {"cell": {"a": 4.53, "b": 11.004, "c": 7.934}, "sites": [["Sr", "4c", 0, 0.0592, 0.25], ["Pd", "4c", 0, 0.78, 0.25], ["In", "8f", 0, 0.3461, 0.0548]], "relaxed_in": "r²SCAN", "starting_structure": "a calculated one from the Materials Project"}, "ground_state": {"method": "r²SCAN", "program": "dft", "energy_above_hull_meV_per_atom": 0, "magnetic_order": "none"}, "notes_on_the_results": {"notes": ["The energy with no atom moved is rough, since it adds the gain by relaxing as found on the relaxation's coarser k-points.", "Relaxing moves the nearest atoms: 3 Pd by 0.10 Å outwards on average; 3 In by 0.07 Å inwards on average.", "The final run's finer k-points lowered the vacancy's energy by 0.09 eV, which is included. A learned potential (PET-OMat) gave DFT its first guess, and found no other low minimum by pushing the atoms around this vacancy."]}, "run_times": {"this_property": ["The learned potential PET-OMat, relaxations of a supercell with a vacancy (47 atoms, 1 defect position): 23 s on 16 vCPUs (AMD EPYC).", "r²SCAN relaxation in a fixed cell, 2 runs (16 k-points): 66 s (48 atoms, 4 steps) and 70 s (47 atoms, 5 steps) on 16 vCPUs (Intel Xeon).", "r²SCAN single point, 5 runs: from 30 s (47 atoms, 16 k-points) to 6.7 min (47 atoms, 144 k-points) on 16 vCPUs, summing to 12 min.", "r²SCAN single point (8 atoms, 96 k-points): 23 s on 4 vCPUs (Intel Xeon).", "Together these used 3.9 vCPU-hours.", "Its runs, timed or not, include those on the perfect crystal, but not any shared ones behind its element's energy."]}}